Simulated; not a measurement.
{"formula": "Ag3SiSe4", "space_group": "I-42m", "property": "Bader charges", "method": {"name": "r²SCAN+rVV10, with Bader's analysis of the density", "program": "our DFT code", "known_error": "In our tests on over 100 crystals, our DFT code's and VASP's mean charges of an element differed by 0.01 e in the median, and by about 0.3 e at most, in perchlorates, where our DFT code's match a calculation with all the electrons."}, "notes": ["A Bader charge is not an oxidation state: in a salt it's usually smaller, and in an alloy it also counts how the atoms share the space.", "Our own script averages the atoms' charges, and gives any maximum of the density on a bond between two like atoms of a non-metal or metalloid to those atoms.", "Electrons between the atoms, as in an electride, count as an atom's unless the density has a maximum there."], "structure": {"cell": {"a": 5.848, "c": 11.513}, "sites": [["Ag", "2a", 0, 0, 0], ["Ag", "4d", 0, 0.5, 0.25], ["Si", "2b", 0, 0, 0.5], ["Se", "8i", 0.2249, 0.2249, 0.3855]], "relaxed_in": "r²SCAN+rVV10", "starting_structure": "a calculated one from the Alexandria database"}, "values": {"mean_charges_e": {"Ag": 0.36, "Si": 2.2, "Se": -0.82}, "mean_basin_volumes_Å3": {"Ag": 22.8, "Si": 8.7, "Se": 29.9}}, "ground_state": {"method": "r²SCAN+rVV10", "program": "our DFT code", "energy_above_hull_meV_per_atom": 54, "magnetic_order": "none"}, "run_times": {"this_property": ["Our DFT code, r²SCAN+rVV10 single point with Bader charges (8 atoms, 432 k-points): 41 s on 4 vCPUs (AMD EPYC)."]}}